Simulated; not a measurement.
{"formula": "RbAu5", "space_group": "P6/mmm", "property": "Seebeck coefficient against doping and temperature", "of": {"carriers": "electrons"}, "method": {"name": "Boltzmann equation at a constant relaxation time, on HSE06's bands with spin–orbit coupling, as our own script fitted them to its levels and r²SCAN's", "program": "The DFT code and BoltzTraP2 26.3.1", "known_error": "In our tests on five undoped semimetals at 300 K, it had the wrong sign in two, and missed the measured coefficients by 8 to 79 μV/K, while it gave another, Fe₂VAl, a false gap of about 1 eV. In later tests with the DFT code on ScAs and WSi₂, whose bands overlap by over 1 eV, it had the right signs, and missed their small coefficients by up to 7 μV/K. Our only test on a doped crystal whose bands overlap by over 0.1 eV in r²SCAN was Cu₃SbSe₄, which is really a semiconductor, and there it missed measured coefficients by up to 370 μV/K."}, "notes": ["Each mass is that of one parabolic band with as many electrons and the same conductivity or Seebeck coefficient. Those are of the electrons alone, and count the undoped crystal's own among them.", "The values without an axis are for grains of all orientations side by side.", "While one sign of carrier conducts, the coefficient depends on how the relaxation time changes with energy, and not on its length. The second set of values has scattering in proportion to the density of states, which in doped crystals missed measurements by more, nearly always falling short, and sometimes had the wrong sign. Among undoped semimetals it had the measured sign in CoSi, NbP, NbAs, TaAs and ScAs, but on r²SCAN's bands not in Fe₂VAl.", "Doping only moves the Fermi level in the static crystal's bands, which is crude at 10²¹ per cm³. Phonon drag and polarons are left out, and whether the crystal can be so doped or so heated isn't calculated."], "caution": "Some of these results are doubtful; see the notes after them.", "structure": {"cell": {"a": 5.843, "c": 4.461}, "sites": [["Rb", "1a", 0, 0, 0], ["Au", "2c", "1/3", "2/3", 0], ["Au", "3g", 0.5, 0, 0.5]], "relaxed_in": "r²SCAN", "starting_structure": "a measured one from the Crystallography Open Database"}, "values": {"seebeck_coefficient_microvolt_per_K": null}, "ground_state": {"method": "r²SCAN", "program": "dft", "energy_above_hull_meV_per_atom": 0, "magnetic_order": "none"}, "notes_on_the_results": {"notes": ["The interpolation misses further points by about 19 meV, which is more than our check allows. So the figures are only a guide, and aren't counted as this crystal's values.", "The bands are r²SCAN's, corrected by a fit to HSE06's own levels at 51 k-points. Near the edges the fit misses a point that is left out of it by about 12 meV, on average.", "The bands have an overlap of 1.98 eV, against an overlap of 1.49 eV in r²SCAN with spin–orbit coupling. A narrow gap or an overlap can change much with the method, and these results with it. HSE06 was made self-consistent on a thin k-mesh, which can widen a narrow gap by about 0.05 eV.", "Within 0.3 eV of their bottom, the conduction bands have minima at H (2 valleys) and at L (3 valleys, 0.26 eV higher). Valleys with a barrier of under 15 meV between them count as one.", "BoltzTraP2 interpolated the bands from 733 k-points that symmetry leaves distinct, and misses further points in and around the overlap by about 19 meV.", "If the real crystal has a gap, even HSE06 may leave it too narrow or closed, since the structure was relaxed without one, which can move the bonds that set it.", "The undoped crystal's own electrons and holes change the coefficient by 10 μV/K or more up to 10²¹ per cm³ at 300 K, up to 10²¹ at 600 K and up to 10²¹ at 900 K, and the second set's often at heavier doping and lower temperature too. Those values hang on the overlap, and on giving electrons and holes the same relaxation time.", "The undoped values hang on the overlap, and the coefficient above all on the assumption that electrons and holes have the same relaxation time. At 600 and 900 K the two sets disagree even in its sign, so the bands alone don't settle it.", "The highest power factor is sought among the dopings of 10¹⁷ to 10²¹ per cm³ that give the coefficient the carriers' own sign, and leave the Fermi level within 0.5 eV of the overlap. At 300, 600 and 900 K it is still rising at one of those limits. At 300, 600 and 900 K its coefficient is under 100 μV/K in size, so the carriers' own conduction of heat would leave a poor thermoelectric."]}, "run_times": {"this_property": ["r²SCAN+SOC single point with band energies, 11 runs (6 atoms, 441 k-points): from 5 s (bands at 4 k-points) to 33 s (bands at 127 k-points) on 16 vCPUs, summing to 3.4 min.", "Gaussian-process model of a hybrid's correction to the bands, 4 runs: 1 to 2 s each on 4 vCPUs (AMD EPYC), summing to 7 s.", "HSE06+SOC single point with band energies, 3 runs (6 atoms, 36 k-points, light settings): from 57 s (bands at 12 k-points) to 2.2 min (bands at 18 k-points) on 16 vCPUs (Intel Xeon), summing to 5.1 min.", "BoltzTraP2, band interpolation and Boltzmann transport (6 atoms, 9 bands, 733 irreducible k-points): 43 s on 4 vCPUs (AMD EPYC).", "BoltzTraP2, band interpolation and search for valleys (6 atoms, 9 bands, 733 irreducible k-points): 35 s on 4 vCPUs (AMD EPYC).", "Together these used 2.3 vCPU-hours."]}}